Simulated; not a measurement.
{"formula": "TlVAsI6", "space_group": "P312", "property": "altermagnetism and spin splitting", "method": {"name": "r²SCAN+U+rVV10 (U = 1 eV on V)", "program": "dft", "known_error": "Its classing of a given order agreed with a second analysis for all 137 antiferromagnets in our tests, so it is as sure as the calculated order and structure."}, "notes": ["These values belong to the calculated collinear order, which may well not be the real one, and another order would have others.", "The values leave out spin–orbit coupling.", "The remaining notes are on the crystal's structure and ground state.", "In our tests on five chlorides and bromides, the gap in r²SCAN with a U was up to 1.5 eV too narrow.", "With spin–orbit coupling a gap in r²SCAN+U+rVV10 is usually too narrow, so it needn't be nearer the real one than the gap without.", "r²SCAN+U+rVV10 can choose the wrong magnetic order, or give one to a crystal that really has none."], "caution": "The crystal's structure or ground state is in some doubt; see the notes after the results.", "structure": {"cell": {"a": 7.361, "c": 7.405}, "sites": [["Tl", "1a", 0, 0, 0], ["V", "1d", "1/3", "2/3", 0.5], ["As", "1f", "2/3", "1/3", 0.5], ["I", "6l", 0.0021, 0.3688, 0.7229]], "relaxed_in": "r²SCAN+U+rVV10 (U = 1 eV on V)", "starting_structure": "a calculated one from the Alexandria database"}, "values": {"is_altermagnet": false, "largest_spin_moment_within_a_sphere_μB": 2.66}, "ground_state": {"method": "r²SCAN+U+rVV10", "program": "dft", "energy_above_hull_meV_per_atom": 49, "magnetic_order": "antiferromagnetic"}, "notes_on_the_results": {"notes": ["In the calculated order, spins are opposed in 2/3 of the V–V pairs at 7.36 Å and in all at 7.41 Å. The real crystal's pattern can be another.", "It isn't an altermagnet, since a translation takes one spin's atoms to the other's, which makes the two spins' bands the same at every k-point. None of the orders that were searched is one.", "The remaining notes are on the crystal's structure and ground state.", "The spins lie 7.4 Å or more apart and hardly couple, so they would be paramagnetic at all but the lowest temperatures.", "The ground state's band edges weren't searched for again with spin–orbit coupling, so its gap with that may be too wide."]}}